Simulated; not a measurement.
{"formula": "Ca2Pt4CuP3", "space_group": "P-4m2", "property": "electric field gradients and quadrupole couplings", "method": {"name": "r²SCAN", "program": "dft", "known_error": "In our tests on 74 crystals, 83 quadrupole couplings of various elements lay typically 10% from the measured ones, and within 25% four times in five, though small ones can be far off."}, "notes": ["The gradients are for atoms at rest. Vzz is the tensor's principal value of largest size. A coupling is the size of eQVzz/h, for the isotope's tabulated quadrupole moment Q (Stone, IAEA, INDC(NDS)-0833, 2021). A site's number counts its element's sites in the structure's order.", "Spin–orbit coupling is left out, which can move the gradients at and beside Pt. In our tests it moved some heavy elements' by next to nothing, and Bi's in Bi₂Se₃ by over half."], "caution": "Some of these results are doubtful; see the notes after them.", "values": {"sites": {"Ca": {"Vzz_1e21_V_per_m2": -0.27, "asymmetry": 0.09, "isotope": "43Ca", "quadrupole_coupling_size_MHz": 0.266, "highest_NQR_line_MHz": 0.057}, "Pt1": {"Vzz_1e21_V_per_m2": null}, "Pt2": {"Vzz_1e21_V_per_m2": null}, "Pt3": {"Vzz_1e21_V_per_m2": null}, "Cu": {"Vzz_1e21_V_per_m2": 1.07, "asymmetry": 0.0, "Vzz_axis": "along c", "isotope": "63Cu", "quadrupole_coupling_size_MHz": 5.71, "highest_NQR_line_MHz": 2.85}, "P1": {"Vzz_1e21_V_per_m2": -0.71, "asymmetry": 0.0}, "P2": {"Vzz_1e21_V_per_m2": -1.09, "asymmetry": 0.07}}}, "structure": {"cell": {"a": 4.22, "c": 9.594}, "sites": [["Ca", "2g", 0, 0.5, 0.2559], ["Pt", "1a", 0, 0, 0], ["Pt", "1b", 0.5, 0.5, 0], ["Pt", "2g", 0, 0.5, 0.6292], ["Cu", "1c", 0.5, 0.5, 0.5], ["P", "1d", 0, 0, 0.5], ["P", "2g", 0, 0.5, 0.8684]], "relaxed_in": "r²SCAN", "starting_structure": "a calculated one from the Alexandria database"}, "ground_state": {"method": "r²SCAN", "program": "dft", "energy_above_hull_meV_per_atom": 119, "magnetic_order": "none"}, "notes_on_the_results": {"notes": ["In 10²¹ V/m², Vzz comes out as +4.35 (asymmetry 0.00) at Pt1, +4.84 (asymmetry 0.00) at Pt2 and +21.5 (asymmetry 0.07) at Pt3. That isn't given as a value, since it's what is left of large parts that cancel, on which our codes have disagreed.", "By Löwdin's projections, Cu's d orbitals hold 9.76 electrons, and dxy + dx²−y² − (dxz + dyz)/2 − dz² is −0.02, with z along the axis of Vzz. These counts move charge from anions to cations, so they compare only between sites with like neighbours, and to about 0.03 electron. A positive imbalance makes Vzz more positive, but uneven p orbitals, which aren't counted, often outweigh it.", "At Ca, P1 and P2, a coarser mesh of k-points may change the gradient by up to a quarter, or by 0.04 × 10²¹ V/m² where it is small."]}, "run_times": {"this_property": ["r²SCAN single point with electric field gradients, 2 runs (10 atoms): 25 s (1,152 k-points) and 39 s (2,352 k-points) on 16 vCPUs (Intel Xeon).", "r²SCAN single point (10 atoms, 576 k-points): 79 s on 4 vCPUs (Intel Xeon).", "Together these used 22 vCPU-minutes."]}}